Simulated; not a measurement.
{"step": "SiH3I* → SiH2I* + H*", "face": "HfSi(210)", "about": "Part of a network of reactions for the thermal atomic layer deposition of HfSi on itself. The slab was cut from the crystal at rev-vdW-DF2's lattice (a = 6.878, b = 3.778, c = 5.234 Å), and is 6.0 Å thick, with its lowest 42% of atoms held and Si outermost. In rev-vdW-DF2 it had the lowest surface energy of 39 endings of 9 low-index faces that aren't polar, each in its smallest cell, at chemical potentials midway between those of the film's equilibria with its two neighbouring solids. In rev-vdW-DF2's tests of this slab with Cl, CO and an adatom, a finer k-mesh than the energies' moved an energy of adsorption by up to 0.004 eV (0.2%), a wider cell (where the site was the same) by 0.009 eV (0.5%), and more held layers by 0.07 eV (4.1%), where the percentages are of those energies' mean size.", "method": "Plane-wave PAW DFT in our DFT code. rev-vdW-DF2 made the structures and vibrations, from starts that learned potentials proposed, and r²SCAN+rVV10, optB88-vdW and RPBE are single points on those structures. optB88-vdW is close kin to rev-vdW-DF2, so their agreement shows little, and RPBE has no dispersion, so it binds large fragments too weakly. A star marks what is adsorbed. Each fragment is alone in its cell on a clean face, where a film that grows is crowded and rough. Energies are electronic, with no zero-point energy unless they say so. The slab is Hf24Si24, with its lowest 20 atoms held, in a cell of 1.07 nm² by 22.5 Å, with a dipole correction. Its k-mesh is 2×2 shifted for structures and 3×3 for energies, which are extrapolated from a Gaussian smearing of 0.2 eV. Each energy had a search for lower electronic states. rev-vdW-DF2's also tested for a magnet, and the other methods have spin only where it found one. Wavenumbers are with the slab held still, so by the reduced mass the stretch of a bond to one of its atoms is too low, by up to about half where that atom is much the lighter. Reactants and products are each at their lowest found, and apart, from runs that aren't among those timed here. For a metal complex that any cycle doses, a whole silane, H2, O2, O3 and N2O, that is only among the forms in which it lands from the gas. Free molecules and solids were relaxed in rev-vdW-DF2 too, in cells and meshes of their own, and each method has one cutoff for them and the slab. Atoms count as bonded within 1.22 times the sum of their covalent radii plus 0.1 Å, and hollows of different stacking aren't told apart.", "search": "The learned potential PET-MAD began 18 scans and 40 guesses with the bonds half made, and refined the lowest, which it also tried at 24 other places. Another learned potential climbed from 32 copies of the lowest tops. A second search began from a low pose of SiH3I* that DFT had relaxed, and DFT also tried pulling that apart. DFT tried 4 of the lowest paths, and a lower one may exist. Moves between sites and conformers are taken to be faster than the step. One calculator jumped between all these structures, which is the likely cause of any warning on its trajectory's energy.", "known_errors": ["Against 15 barriers of small molecules on Ru, Rh, Ir and NiAl, derived from measurements (three are those of functionals that match molecular beams, one of them RPBE), the mean absolute error was 0.41 eV (46% of the mean size) in rev-vdW-DF2, 0.50 (55%) in r²SCAN+rVV10, 0.35 (39%) in optB88-vdW and 0.16 (18%) in RPBE. On average rev-vdW-DF2 put the 7 from the gas 0.56 eV (77%) too low, the 5 splittings on the surface 0.29 eV (31%) too low and the 3 recombinations 0.28 eV (22%) too high. In rev-vdW-DF2, 29 differences between them of over 0.2 eV (0.87 on average) were 58% off, and 86% had the right sign. So rev-vdW-DF2 missed our pass mark (0.2 eV and 25%, with differences under 50% off and 85% right in sign). RPBE met it. Trends between faces are barely tested. No measured case had a halogen, a precursor or a large ligand, or was on Mo or a silicide.", "A random 162 steps were searched again on PET-MAD alone, about three times as hard and from another seed. In rev-vdW-DF2 its top was over 0.1 eV lower (about 14% of a typical barrier) in 24, and that much higher in 11. Only 10 of the lower ones were converged saddles that lead to the products, and those were at most 0.5 eV lower.", "As a test of the program alone, VASP made r²SCAN+rVV10 single points on the same structures for 1099 steps of smaller fragments without spin. Its barriers differed from our DFT code's by a mean 0.004 eV (0.6% of their mean size), and by at most 0.03."], "outcome": "The top is a saddle that was converged on DFT's forces, with a negative curvature along its mode. DFT relaxations from its two sides gave the structures before and after it. Those could stop at 0.05 eV/Å, so either may be a shelf and no true minimum.", "top_above_the_reactants_eV": {"r²SCAN+rVV10": 0.54, "optB88-vdW": 0.44, "RPBE": 0.42}, "top_above_the_free_molecule_eV": {"r²SCAN+rVV10": -1.51, "optB88-vdW": -1.43, "RPBE": -0.55, "signs": "agree"}, "reaction_energy_eV": {"rev-vdW-DF2": 0.05, "r²SCAN+rVV10": 0.12, "optB88-vdW": 0.03, "RPBE": 0.07, "range": "0.09 eV, of values near zero (0.09 eV without RPBE)", "signs": "too near zero to tell"}, "rates": {"about": "By transition-state theory, at kT/h over the highest in free energy of the top and the two sides, with no tunnelling, diffusion or count of equivalent paths. Where two fragments meet, a constant is per site, and is to be multiplied by both coverages. The adsorbate's atoms vibrate harmonically on a rigid slab, with imaginary modes and those under 50 cm⁻¹ raised to that, which understates the entropy of what is loosely bound.", "°C": [200, 300, 400], "forward": {"rev-vdW-DF2_zero_point_change_to_the_top_eV": -0.07, "rev-vdW-DF2_prefactor_over_the_top_at_300_°C_per_s": "1.1e+13", "log10_rate_constant_per_s": {"rev-vdW-DF2": [8.6, 9.5, 10.0], "r²SCAN+rVV10": [7.9, 8.9, 9.6], "optB88-vdW": [9.0, 9.7, 10.3], "RPBE": [9.2, 9.9, 10.5], "range": [1.3, 1.0, 0.9], "range_without_RPBE": [1.1, 0.8, 0.7]}}, "backward": {"rev-vdW-DF2_zero_point_change_to_the_top_eV": -0.03, "rev-vdW-DF2_prefactor_over_the_top_at_300_°C_per_s": "7.4e+12", "log10_rate_constant_per_s": {"rev-vdW-DF2": [8.6, 9.4, 9.9], "r²SCAN+rVV10": [8.6, 9.4, 9.9], "optB88-vdW": [8.7, 9.5, 10.1], "RPBE": [9.4, 10.1, 10.5], "range": [0.8, 0.7, 0.6], "range_without_RPBE": [0.1, 0.1, 0.2]}}, "from_the_gas": {"about": "Of an ideal gas that is trapped at every collision, and then either leaves or takes this step, on 15 sites a nm².", "collisions_per_site_and_s_at_10_Pa": [6400.0, 5800.0, 5400.0], "log10_chance_per_collision": {"rev-vdW-DF2": [0.0, 0.0, 0.0], "r²SCAN+rVV10": [0.0, 0.0, 0.0], "optB88-vdW": [0.0, 0.0, 0.0], "RPBE": [0.0, 0.0, -0.1], "range": [0.0, 0.0, 0.1], "range_without_RPBE": [0.0, 0.0, 0.0]}}}, "in_rev-vdW-DF2": {"apart": {"SiH3I*": "Si to 2 Hf and 1 Si; H to 1 Hf (×2); I to 1 Hf", "H*": "H to 2 Hf", "SiH2I*": "Si to 2 Hf and 1 Si; H to 1 Hf; I to 1 Hf"}, "along_the_path": {"before": {"eV_against_the_top_on_the_structures_mesh": -0.13, "parting_Si1–H2_Å": 1.6, "bonded": "Si to 2 Hf; H to 1 Hf; I to 1 Hf"}, "top": {"eV_against_the_top_on_the_structures_mesh": 0.0, "parting_Si1–H2_Å": 1.98, "bonded": "Si to 2 Hf; H to 1 Hf; I to 1 Hf"}, "after": {"eV_against_the_top_on_the_structures_mesh": -0.47, "parting_Si1–H2_Å": 2.79, "bonded": "Si to 2 Hf; H to 2 Hf; H to 1 Hf; I to 1 Hf"}}, "at_the_top": {"bonds_to_the_slab_Å": {"Si1–Hf(s)": [2.68, 3.29], "H2–Hf(s)": [1.98], "I5–Hf(s)": [2.88]}, "own_bonds_Å": {"Si1–H3": 1.5, "Si1–H4": 1.51, "Si1–I5": 2.75}, "bader_charge_e": -0.85, "bader_charges_e": {"Si1": 1.38, "H2": -0.47, "H3": -0.65, "H4": -0.64, "I5": -0.47}, "work_function_eV": {"clean": 4.4, "with_it": 4.54}, "d_band_centre_of_the_bonded_atoms_when_clean_eV": 1.42, "largest_move_of_a_slab_atom_Å": 0.21, "wavenumbers_cm-1": "343i 30 57 109 120 190 267 416 547 647 699 892 1324 2040 2106", "structure_Å": "Si1 0.00 0.00 1.77; H2 0.89 1.45 0.76; H3 1.25 -0.13 2.59; H4 -1.01 0.70 2.64; I5 -0.92 -2.44 2.63; Hf(s) -0.01 0.68 -0.82; Hf(s) -0.67 -2.52 -0.23"}}, "doubts": ["Some of these results are doubtful; see the notes after them."], "notes_on_the_results": {"doubts": ["On PET-MAD the molecule broke as it landed in 30 of 40 tries, so it probably also has a faster way to split than this one."]}, "run_times": ["a search for a fragment's poses with the learned potential PET-MAD (53 atoms): 237 s on 16 vCPUs (AMD EPYC).", "a search for a step's saddles with the learned potential PET-MAD, 2 runs (53 atoms): 788 to 1,000 s each on 16 vCPUs (Intel Xeon).", "rev-vdW-DF2 search for a saddle and its ends in our DFT code, with the learned potential PET-MAD choosing the steps, 4 runs (53 atoms): 393 to 1,251 s each on 16 vCPUs (AMD EPYC, Intel Xeon).", "rev-vdW-DF2 relaxation of a slab in our DFT code (48 atoms): 69 s on 16 vCPUs (Intel Xeon).", "rev-vdW-DF2 single point on a slab in our DFT code, with a search for lower electronic states, 3 runs (48 to 53 atoms): 25 to 248 s each on 16 vCPUs (AMD EPYC, Intel Xeon).", "r²SCAN+rVV10 single point on a slab in our DFT code, with a search for lower electronic states, 2 runs (48 to 53 atoms): 90 to 194 s each on 16 vCPUs (AMD EPYC, Intel Xeon).", "optB88-vdW single point on a slab in our DFT code, with a search for lower electronic states, 2 runs (48 to 53 atoms): 50 to 84 s each on 16 vCPUs (AMD EPYC, Intel Xeon).", "RPBE single point on a slab in our DFT code, with a search for lower electronic states, 2 runs (48 to 53 atoms): 24 to 50 s each on 16 vCPUs (AMD EPYC, Intel Xeon).", "searches for saddles and their ends with a learned potential, and not DFT (53 atoms): 21 s on one shared H100.", "rev-vdW-DF2 force constants of an adsorbate by finite differences in our DFT code (53 atoms): 426 s on 16 vCPUs (AMD EPYC)."]}